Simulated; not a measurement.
{"formula": "NaCaSiO3(OH)", "space_group": "P2_1", "property": "lattice thermal conductivity", "of": {"temperature_K": 600}, "method": {"name": "the phonons' Boltzmann equation with three-phonon, four-phonon and isotope scattering, and wave-like tunnelling between branches, on forces from r²SCAN", "program": "The DFT code, phono3py 4.13 and FourPhonon 1.3, with our own scripts for the force constants", "known_error": "In our tests near 300 K, some in PBEsol, crystals that were too anharmonic for this method or had imaginary modes came out at 0.3 to 4 times the measured value."}, "notes": ["An element's sites are numbered in the order in which the structure lists them.", "Wavevectors q are in the reciprocal axes of the conventional cell.", "The remaining notes are on the crystal's structure and ground state.", "The gap in r²SCAN is typically 20 to 30% too narrow, by our tests."], "caution": "Some of these results are doubtful; see the notes after them.", "values": {"conductivity_W_per_m_K": null}, "structure": {"cell": {"a": 5.4, "b": 7.033, "c": 5.453, "beta": 116.46}, "sites": [["Na", "2a", 0.1376, 0, 0.2572], ["Ca", "2a", 0.504, 0.2516, -0.007], ["H", "2a", 0.4603, 0.268, 0.4639], ["Si", "2a", 0.1566, 0.5116, 0.3737], ["O", "2a", 0.1755, 0.0024, 0.802], ["O", "2a", 0.2651, 0.5047, 0.7032], ["O", "2a", 0.2885, 0.6928, 0.2884], ["O", "2a", 0.2888, 0.315, 0.2948]], "relaxed_in": "r²SCAN", "starting_structure": "a measured one from the Crystallography Open Database"}, "ground_state": {"method": "r²SCAN", "program": "dft", "energy_above_hull_meV_per_atom": 0, "magnetic_order": "none"}, "notes_on_the_results": {"notes": ["The conductivity isn't settled, since the calculation gives its phonons a mean width of 10.9% of their frequencies, which is too wide for the method, whose limit is 8%. That width may be the method's error, since the crystal has stiff bonds, with phonons up to 2630 cm⁻¹, and where such bonds swing, as in a molecular ion, this method can overstate four-phonon scattering. Without four-phonon scattering, whose calculated rates are unsure once they are so high, the mean width would be 5.0%. The fitted force constants give no imaginary phonon.", "The solution itself came to 1.80 W/(m K), as a mean over directions. That and the figures below may be far off, and count as no values. In our tests, crystals that were too anharmonic mostly came out at 0.4 to 0.9 times their measured conductivities, but CuI at 4 times. The force constants were fitted to the forces in 142 randomly displaced supercells, with Born charges found by perturbation theory with r²SCAN.", "By direction, the solution came to 1.52 W/(m K) along a, 2.25 along b and 1.52 along c, and its principal values are 1.45, 1.71 and 2.25. The lowest lies 31° from a.", "The heat capacity is 3.00 MJ/(m³ K). In displacements as large as classical thermal motion's, the cubic forces are 23% of the harmonic ones. The strongest bonds set that figure, which says little of a loosely held atom. Over all the modes, most of which carry little heat, the phonons' widths are on average 10.9% of their frequencies, and would be 5.0% without four-phonon scattering. Four-phonon collisions make 32% of the scattering of those that carry the heat.", "Half of the heat is carried by phonons below 72 cm⁻¹, and nine tenths below 390, in a spectrum that reaches 2630 and whose widest gap runs from 1373 to 2475. Half is carried by free paths of over 3.3 nm, in modes that hold 0.66% of the heat capacity. Half is carried by phonons that are faster than 3.5 km/s, and half by those that live longer than 0.86 ps. These medians follow whichever modes still carry the heat, so more scattering can raise them.", "By frequency, in steps of 100 cm⁻¹ from zero, the shares of the heat are 55, 23, 9, 3, 3, 1, 0, 0 and 1%, with 5% above 900. By branch, counted from the lowest at each wavevector, the first 6 carry 27, 21, 8, 2, 3 and 3%, and the other 42 together 37%.", "These are the 8 modes with the largest shares of the heat on this mesh of 567 wavevectors, each with its number of equivalent wavevectors, its frequency, speed and lifetime, and their joint share: branch 1 at q = (0, 1/7, 0), ×2, 28 cm⁻¹, 4.2 km/s, 14 ps, 3.7%; branch 2 at q = (0, 1/7, 0), ×2, 32 cm⁻¹, 4.5 km/s, 9.8 ps, 2.9%; branch 1 at q = (0, 0, 1/9), ×2, 32 cm⁻¹, 4.3 km/s, 10 ps, 2.8%; branch 2 at q = (1/9, 0, −1/9), ×2, 34 cm⁻¹, 4.0 km/s, 11 ps, 2.7%; branch 1 at q = (1/9, 1/7, −1/9), ×4, 38 cm⁻¹, 3.9 km/s, 6.8 ps, 2.6%; branch 1 at q = (0, 1/7, 1/9), ×4, 41 cm⁻¹, 3.9 km/s, 6.3 ps, 2.5%; branch 3 at q = (0, 0, 1/9), ×2, 54 cm⁻¹, 6.9 km/s, 3.3 ps, 2.3%; branch 2 at q = (1/9, 0, 0), ×2, 34 cm⁻¹, 4.2 km/s, 8.4 ps, 2.3%. The modes nearest Γ also stand for the longer waves that the mesh misses, so their shares, and those of the lowest frequencies, depend on the mesh. The four-phonon rates are sampled at random, so the lifetime and share of a mode that is scattered mostly that way can be far off.", "It would be 43% higher without four-phonon scattering, the same with one isotope of each element, and the same by relaxation times, which treat every collision as resisting the flow. Tunnelling between modes gives 47% of it, or 0.84 W/(m K), which is left out of the shares of the heat above. Our own correction for the longest sound waves, which phono3py's mesh samples poorly, gives 8% of the conductivity. In grains of 100 nm, whose walls scatter every phonon, it is 1.68 W/(m K), or 93% as much. That includes 0.84 W/(m K) of tunnelling, which was calculated again with the walls' scattering added to the modes' widths. Of the heat in those grains, tunnelling aside, half is carried below 103 cm⁻¹ and nine tenths below 409, and the lowest three branches carry 50%. With tunnelling, the conductivity within such a grain is 1.42 W/(m K) along a, 2.11 along b and 1.40 along c. Tunnelling isn't calculated again for the mean values without four-phonon scattering and with one isotope of each element, but is held at 0.84 W/(m K).", "By the fitted force constants, the lowest optical mode at Γ is 96 cm⁻¹, with 78% of its kinetic energy on Na and 16% on O (12% on O1); and the lowest mode of the waves that double the cell, at q = (1/2, 0, 0), is 62 cm⁻¹, with 46% of its kinetic energy on O (23% on O3 and 21% on O4), 32% on Na and 17% on Ca. A mode can be low because its atoms are heavy, so these shares needn't show which atom is held most loosely.", "At 600 K its phonons are strongly damped. Heat then also shifts their frequencies, which is left out, and can change the value by a third or more. The widths and the four-phonon share may be too high, and the conductivity too low, since the crystal has stiff bonds, with phonons up to 2630 cm⁻¹, and where such bonds swing, as in a molecular ion, this method can overstate four-phonon scattering. Hydrogen's zero-point motion is large, and its effect on the force constants is left out. In our test, r²SCAN gave LiH 1.5 times its measured conductivity, and NaH 3 times a pressed pellet's.", "A separate calculation of its harmonic spectrum, by frozen waves, found no imaginary mode at its own wavevectors."]}, "run_times": {"this_property": ["Drawing of randomly displaced supercells: 3 s on 4 vCPUs (Intel Xeon).", "r²SCAN single point, 118 runs: from 4 s (64 atoms, 6 k-points) to 13 s (80 atoms, 2×2×2 k-mesh) on 16 vCPUs (AMD EPYC), summing to 16 min.", "r²SCAN single point, 28 runs: from 14 s (48 atoms, 6 k-points) to 21 s (48 atoms, 2×2×2 k-mesh) on 4 vCPUs (AMD EPYC), summing to 8.0 min.", "r²SCAN DFPT permittivity and Born charges with their ground state (16 atoms, 48 k-points, further k-points of its own for the field's response): 13 s on 16 vCPUs (AMD EPYC).", "phono3py and FourPhonon, phonon Boltzmann transport with three-phonon scattering and randomly sampled four-phonon processes, after a fit of force constants to given forces (16 atoms, 567 three-phonon q-points): 12 min on 16 vCPUs (AMD EPYC).", "Together these used 8.0 vCPU-hours."]}}